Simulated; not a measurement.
{"formula": "Sr2Pd3AuAs4", "space_group": "P-4m2", "property": "optical response and colour of a metal", "method": {"name": "r²SCAN", "program": "dft", "known_error": "In our tests on 21 metals, its reflectance near 633 nm missed the measured one by 4 percentage points in the median, but by 19 to 28 in copper, TiN and AuAl₂, and in an earlier test by 38 in VN."}, "notes": ["The spectrum is that of independent particles, without local fields or spin–orbit coupling. The free electrons' damping isn't calculated, but taken as 0.1 eV. The transitions between bands are smeared by 0.1 eV, and their lifetimes, which would smooth peaks and dips, are left out.", "A reflectance is a flat surface's at normal incidence, and the colour is that of its mirror reflection in daylight. They and ε are means over polarisations. The film is free-standing and has that mean ε, and the sunlight is AM1.5G. The sphere is far smaller than the wavelength, and a value for a range is a mean over photon energy. The dip is the lowest clear local minimum from 390 to 750 nm, and its place is only rough.", "The lowest plasmon is taken as the first energy at which ε₁ rises through zero with an ε₂ under 2, or under 5 if that zero is sharp. The strongest peak of energy loss can lie far higher. Over 8 eV ε₁ often grazes zero, so the plasmon can be many eV wide, and another zero could have counted. Its energy hasn't been tested against measurement."], "values": {"unscreened_plasma_energy_of_free_electrons_eV": 4.01, "least_unscreened_plasma_energy_over_polarisations_eV": 3.07, "polarisation_of_plasmon_and_onset": "across c", "lowest_plasmon_eV": 13.57, "interband_onset_eV": null, "reflectance_percent": {"450 nm": 33, "550 nm": 47, "633 nm": 57, "650 nm": 59}, "permittivity_at_633_nm": {"ε1": -5.4, "ε2": 8.5}, "dip_in_reflectance": {"wavelength_nm": 400, "reflectance_percent": 27}, "interband_ε2": {"0.5 eV": 55, "0.75 eV": 50, "1 eV": 42, "1.25 eV": 26, "1.5 eV": 17, "2 eV": 8.2, "3 eV": 5.6, "5 eV": 7.0}, "plasmonic_quality_−ε1/ε2_at_633_nm": 0.64, "colour_CIELAB": {"L*": 74, "a*": 4, "b*": 18, "C*": 19}, "sunlight_absorbed_by_an_opaque_piece_percent": 41, "daylight_through_a_10_nm_film_percent": 49, "width_of_hyperbolic_range_eV": 0.0, "absorption_of_a_small_sphere_in_water_um2_per_um3": {"400 to 700 nm": 30, "700 to 1350 nm": 5.6}, "mean_interband_ε2_from_800_to_2500_nm": 38}, "structure": {"cell": {"a": 4.478, "c": 10.186}, "sites": [["Sr", "2g", 0, 0.5, 0.2521], ["Pd", "1a", 0, 0, 0], ["Pd", "2g", 0, 0.5, 0.6164], ["Au", "1b", 0.5, 0.5, 0], ["As", "1c", 0.5, 0.5, 0.5], ["As", "1d", 0, 0, 0.5], ["As", "2g", 0, 0.5, 0.8609]], "relaxed_in": "r²SCAN", "starting_structure": "a calculated one from the Alexandria database"}, "ground_state": {"method": "r²SCAN", "program": "dft", "energy_above_hull_meV_per_atom": 45, "magnetic_order": "none"}, "notes_on_the_results": {"notes": ["The free electrons' plasma energy is 4.01 eV (4.4 across c and 3.1 along c). The plasmon is given for light polarised across c, where the crystal conducts best. That polarisation's ε₁ first rises through zero at 2.52 eV, but with an ε₂ of 6.7 that is too damped to count as a plasmon. The lowest zero that is sharp, or has little loss, is the plasmon at 13.57 eV.", "Up to 8 eV, the mean ε₂ of the transitions between bands has a local peak of 7.8 at 3.9 eV. For light polarised across c, the ε₂ of the transitions between bands is already over 1 at 0.3 eV, the lowest energy that is looked at, so no onset is given. A clear window, in which it stays under 1 just above the plasmon, is looked for only where the plasmon lies under 5 eV.", "Between 0.5 and 5 eV, a small sphere of it in water absorbs with its most prominent peak at 2.40 eV, where its cross-section for each volume is 38 μm² per μm³ and ε is −1.9 + 5.3i for the polarisation that absorbs most. By 5 eV that cross-section has risen further, to 48. The sphere's plasmon needs ε₁ near −3.5 and a small ε₂.", "From 6.41 eV to 7.87 eV, ε₁ is negative for one polarisation and positive for another, and that is the widest of several such stretches. But to count as hyperbolic it has to be larger in size than ε₂ in both, and no such range is 0.05 eV wide. Within that stretch it comes nearest at 7.70 eV, where ε is −0.78 + 5.1i across c and 0.85 + 5.6i along c."]}, "run_times": {"this_property": ["r²SCAN single point with independent-particle optics (10 atoms, 294 k-points, 147-point k-mesh for the optics, 162 bands, k·p interpolation between the k-points): 2.1 min on 4 vCPUs (AMD EPYC)."]}}